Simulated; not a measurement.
{"formula": "GdCr3(BO3)4", "space_group": "R32", "property": "Mössbauer parameters", "of": {"nucleus": "155Gd"}, "method": {"name": "r²SCAN", "program": "dft", "known_error": "In our tests its isomer shifts missed 17 measured ones by 0.02 mm/s on average, of a range of 0.7."}, "notes": ["The parameters are for atoms at rest. Velocities are for the γ ray of 86.5 keV. They are calculated without the U, on the structure and in the magnetic order that r²SCAN+U gave. The coupling is eQVzz, for the ground level's tabulated quadrupole moment Q of +1270 mb (Stone, IAEA, INDC(NDS)-0833, 2021).", "The isomer shift is against a source in SmPd₃, from the density at the nucleus by a straight line that is fitted to the measured shifts of 17 sites. Thirteen of those sites are in closely related silicides, and none is in an oxide. In our tests on three metals, Vzz was 0.4 to 1.6 times the measured one.", "Spin–orbit coupling is left out, which can move the gradients at and beside Gd. In our tests it moved some heavy elements' by next to nothing, and Bi's in Bi₂Se₃ by over half.", "The gradients are those of the magnetic state, whose order, uneven filling of the orbitals or slight distortion can give a site a gradient or an asymmetry that the structure's symmetry forbids.", "The remaining notes are on the crystal's structure and ground state.", "In our tests on oxides, the gap in r²SCAN with a U missed measured ones by 0.5 eV on average, and was about as often too wide as too narrow.", "r²SCAN+U can choose the wrong magnetic order, or give one to a crystal that really has none."], "values": {"sites": {"Gd": {"isomer_shift_mm_per_s": 0.56, "quadrupole_coupling_mm_per_s": -3.78, "Vzz_1e21_V_per_m2": -8.59, "asymmetry": 0, "Vzz_axis": "along c"}}}, "structure": {"cell": {"a": 9.497, "c": 7.505}, "sites": [["Gd", "3a", 0, 0, 0], ["Cr", "9d", 0.4448, 0, 0], ["B", "3b", 0, 0, 0.5], ["B", "9e", 0.5567, 0, 0.5], ["O", "9e", 0.145, 0, 0.5], ["O", "9e", 0.4112, 0, 0.5], ["O", "18f", 0.0289, 0.8139, 0.1832]], "relaxed_in": "r²SCAN+U (U = 1 eV on Cr)", "starting_structure": "a calculated one from the Materials Project"}, "ground_state": {"method": "r²SCAN+U", "program": "dft", "energy_above_hull_meV_per_atom": 9, "magnetic_order": "ferromagnetic"}, "notes_on_the_results": {"notes": ["No hyperfine field is given, since in our tests at Eu and Gd its contact part was 3 to 8 times the whole measured field."]}, "run_times": {"this_property": ["r²SCAN single point (20 atoms, 54 k-points, spin-polarised): 19 s on 4 vCPUs (AMD EPYC).", "r²SCAN single point (20 atoms, 6×6×6 k-mesh, spin-polarised): 15 s on 16 vCPUs (AMD EPYC).", "r²SCAN single point with electric field gradients (20 atoms, 6×6×6 k-mesh, spin-polarised): 36 s on 16 vCPUs (AMD EPYC).", "Together these used 15 vCPU-minutes."]}}